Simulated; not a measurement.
{"material": "anatase TiO₂ with 2 La for Ti and 1 O vacancy in 24 formula units, in the lowest arrangement found, stress-free", "wanted": "its permittivity, soft modes and gap, as a capacitor's dielectric", "series": ["anatase TiO₂ with 2 M for Ti and 1 O vacancy in 24 formula units, in the lowest arrangement found, stress-free: M changes", "anatase TiO₂ with n times 2 La for Ti and 1 O vacancy, in the lowest arrangement found, stress-free: the share changes"], "method": "Plane-wave PAW DFT in VASP 6.6.1 (a patched build, r10), at 0 K and without spin, in a neutral periodic cell, Ti₂₂La₂O₄₇. It has a cutoff of 600 eV, mostly the GW potentials, a correction for Pulay stress, and 4 k-points, moved a quarter of a step off Γ. The learned potential PET-MAD relaxed all 200 distinct arrangements of the added and missing atoms. It then searched for distortions from 222 shaken starts, and PBEsol relaxed its lowest 3 minima and went on from the lowest. The arrangements had two searches, of which the second and longer favoured symmetric ones, and replaced the first only if PBEsol put it 3 meV per formula unit lower. As the cell repeats, its added La atoms form endless rows of sites under 4 Å apart. Each functional relaxed the atoms and the lattice itself, and went on downhill wherever a vibration at Γ was unstable, alone or with a strain, whose stiffness was taken from the learned potential. So only distortions with this cell's period were tried. Force constants are by central differences: along all 210 directions in PBEsol, and along the soft and polar ones (33 in r²SCAN+rVV10 and 43 in the LDA) in the others, with PBEsol's between the rest. Optical permittivities and Born charges are by perturbation theory, which VASP doesn't have for meta-GGAs. So each permittivity that is labelled r²SCAN+rVV10 has that functional's structure and forces, but PBEsol's optical part and Born charges on that structure. For fields of 1 MV/cm, the atoms are relaxed at fixed strain under the field's forces on their zero-field Born charges, with the symmetry that the field leaves. Gaps are on a finer mesh through Γ. A hybrid's is for the r²SCAN+rVV10 structure, as PBEsol's gap there plus the hybrid's change from it on a coarse mesh. The dielectric-dependent hybrid is PBE0 with its share of exact exchange set to 1 over PBEsol's mean optical permittivity there.", "definitions": "Permittivities are relative and at fixed strain, for one domain with classical ions at 0 K, and have no part from moving walls, hopping defects or carriers. a, b and c are the conventional axes of the ideal anatase structure, as this cell deforms them. Where it shears them, values along a, b and c are along the three perpendicular directions that lie nearest to them. A mean is a third of the trace. A numerical range is for every force constant being 0.1 eV/Å² stiffer or softer, and a permittivity is given as over a value where a direction that carries a dipole is too flat to resolve. The permittivity between two fields is the change in electric displacement over the change in field, each applied to the relaxed cell. An axis's soft mode is the lowest transverse vibration that gives at least a tenth of the ions' permittivity along it, or else the one that gives most. Where several give about a tenth, a slight change in the forces can change which that is. A negative frequency is an imaginary one. A polar distortion is one that allows a polarisation which the ions on their ideal sites wouldn't, and may be only a dopant's off-centring. Shifts are from the nearest ideal sites, less the anions' mean shift. Their polarisation has no part from the electrons, and includes that of the atoms that move around a dopant or vacancy, which isn't ferroelectricity. Space groups hold within 0.012 Å, and coordinations are Hoppe's effective ones. A cell's framework is the bonds of the cations on Ti's sites, up to 1.3 times each one's mean length. The cell counts as its phase while it keeps most of the ideal framework's bonds, gains few others, and keeps roughly its shape, so it may be tilted, distorted, or rebuilt around a dopant.", "known_errors": ["Against measurements, where the first method is judged by marks that were set beforehand. In these checks alone, a cell with any polar distortion counts as having a 1/ε of 0, since none of the measured crystals is ferroelectric.", "1/ε of rutile, anatase, SnO₂ and GeO₂ at room temperature, in r²SCAN+rVV10, PBEsol and the LDA: 7 values are off by a mean 27%, 31% and 21%, or with signs −23%, −31% and −19% (mark 20%). That misses.", "1/ε of rutile, titanates and BaZrO₃ under 50 K, in r²SCAN+rVV10, PBEsol and the LDA: 6 values are off by a mean 32%, 49% and 31%, or with signs −27%, −49% and −2.7% (mark 20%). That misses.", "1/ε between undoped oxides or their axes, in r²SCAN+rVV10, PBEsol and the LDA: 20 changes are off by 23%, 24% and 26% of their mean size (mark 50%); the sign is right in 20, 20 and 20 of 20 (mark 80%). That passes. Scored again afterwards, with each polar cell's own permittivity: 20 changes are off by 24%, 26% and 26% of their mean size; the sign is right in 20, 19 and 20 of 20.", "1/ε with doping or alloying, in rutile, perovskites and MgO, where Al in rutile has only a sign, in r²SCAN+rVV10, PBEsol and the LDA: 7 changes are off by 132%, 122% and 136% of their mean size (mark 50%); the sign is right in 8, 5 and 7 of 10 (mark 80%). That misses. Scored again afterwards, with each polar cell's own permittivity: 7 changes are off by 62%, 72% and 63% of their mean size; the sign is right in 8, 6 and 7 of 10.", "SrTiO₃'s permittivity between ±1 MV/cm at room temperature, from a fit that is probably extrapolated, and which of two directions in rutile a field lowers more, in r²SCAN+rVV10, PBEsol and the LDA: 1 value is off by 39%, 54% and 17%, or with signs 39%, 54% and 17% (mark 30%); the sign is right in 1, 1 and 1 of 1 (mark 100%). That misses.", "Undoped oxides' soft modes at room temperature, in r²SCAN+rVV10, PBEsol and the LDA: 11 values are off by a mean 17%, 27% and 15%, or with signs −14%, −27% and −9% (mark 15%). That misses.", "Undoped oxides' lattice constants at room temperature, in r²SCAN+rVV10, PBEsol and the LDA: 12 values are off by a mean 0.2%, 0.3% and 1.2%, or with signs −0.2%, −0.3% and −1.2% (mark 0.5%). That passes.", "Undoped oxides' optical permittivity, which for the first method is PBEsol's on its structure, in r²SCAN+rVV10, PBEsol and the LDA: 7 values are off by a mean 15%, 16% and 15%, or with signs 15%, 16% and 15% (mark 10%). That misses.", "Undoped oxides' gaps, mostly optical ones, in HSE06, the dielectric-dependent hybrid, r²SCAN+rVV10, PBEsol and the LDA: 18 values are off by a mean 8%, 6%, 29%, 42% and 40%, or with signs −2.6%, 3.0%, −29%, −42% and −40% (mark 10%); 11 changes are off by 38%, 20%, 38%, 48% and 43% of their mean size (mark 50%); the sign is right in 10, 11, 10, 9 and 10 of 11 (mark 80%). That passes.", "A ferroelectric cell's permittivity is that of one frozen domain. So a dopant or strain that makes it more polar can lower it here, and yet raise it at room temperature, by bringing the Curie point nearer. No such permittivity has a check against measurements.", "A finer k-mesh moved a soft mode's force constant by up to 0.1 eV/Å² in rutile, anatase and SrTiO₃, which is about 3% of a permittivity of 100, and 30% of one of 1,000. Equivalent axes can differ by as much. Four cases were repeated whole on finer meshes, which moved their gaps by under 1%.", "In the first 63 repeats in Quantum ESPRESSO, with other potentials, PBEsol's 1/ε differed by a median 3%. Soft crystals differed more: KTaO₃'s permittivity was about 330 here and 2,500 there, and BaO's 109 and 75.", "A doped cell is one arrangement, and not an average over them. So the arrangement, and the cell's shape, can decide the sign of a change, and of a trend with the share.", "The learned potential slightly favours polar forms. Of the first 135 cells that were searched again from another seed, two ended lower, by 1 and 4 meV per formula unit. "], "doubts": ["Some of these results are doubtful; see the notes after them."], "static_permittivity_along_a_b_c": {"r²SCAN+rVV10": [63.1, 56.5, 26.3], "PBEsol": [67.7, 62.7, 27.9], "LDA": [54.0, 51.9, 25.8]}, "mean_static_permittivity": {"r²SCAN+rVV10": 48.7, "PBEsol": 52.8, "LDA": 43.9}, "optical_permittivity_along_a_b_c": {"PBEsol on the r²SCAN+rVV10 structure": [6.51, 6.35, 6.02], "PBEsol": [6.49, 6.35, 6.02], "LDA": [6.54, 6.39, 6.05]}, "along a (the most polarisable axis in PBEsol)": {"static_permittivity's_numerical_range": {"r²SCAN+rVV10": [61.4, 65.2], "PBEsol": [65.8, 70.0], "LDA": [52.7, 55.7]}, "permittivity_between_fields_of_±1_MV_per_cm": {"r²SCAN+rVV10": 62.2, "PBEsol": 66.5, "LDA": 53.7}, "polarisation_gained_in_each_field_uC_per_cm2": {"r²SCAN+rVV10": [5.42, 5.42], "PBEsol": [5.8, 5.8], "LDA": [4.66, 4.66]}, "energy_stored_in_each_field_J_per_cm3": {"r²SCAN+rVV10": [2.7, 2.7], "PBEsol": [2.88, 2.88], "LDA": [2.33, 2.33]}}, "soft_mode_along_a_b_c_per_cm": {"r²SCAN+rVV10": [169, 232, 277], "PBEsol": [163, 39, 269], "LDA": [230, 39, 307]}, "its_share_of_the_ions'_permittivity": {"r²SCAN+rVV10": [0.12, 0.23, 0.15], "PBEsol": [0.12, 0.1, 0.17], "LDA": [0.24, 0.12, 0.29]}, "the_cell's_lowest_and_highest_optical_vibration_per_cm": {"PBEsol": [39, 948]}, "gap_eV": {"r²SCAN+rVV10": 2.22, "PBEsol": 1.82, "LDA": 1.75, "HSE06": 3.3, "dielectric-dependent hybrid": 3.24}, "dielectric-dependent_hybrid's_share_of_exact_exchange": 0.159, "space_group": {"r²SCAN+rVV10": "Pmm2, whose arrangement is itself polar", "PBEsol": "Pmm2, whose arrangement is itself polar", "LDA": "Pmm2, whose arrangement is itself polar"}, "a_b_c_A": {"r²SCAN+rVV10": [3.749, 3.802, 9.785], "PBEsol": [3.746, 3.796, 9.794], "LDA": [3.715, 3.765, 9.702]}, "angles_deg": {"r²SCAN+rVV10": [90.0, 90.0, 90.0], "PBEsol": [90.0, 90.0, 90.0], "LDA": [90.0, 90.0, 90.0]}, "volume_per_formula_unit_A3": {"r²SCAN+rVV10": 34.87, "PBEsol": 34.81, "LDA": 33.93}, "what_explains_them_in_r²SCAN+rVV10": {"by_element": {"Ti": {"mean_bond_A": 1.939, "shortest_bond_A": 1.677, "coordination": 5.7, "largest_shift_A": 0.36, "mean_PBEsol_born_charge_along_a_b_c_e": [6.32, 6.11, 5.46]}, "La": {"mean_bond_A": 2.515, "shortest_bond_A": 2.179, "coordination": 7.5, "largest_shift_A": 2.05, "mean_PBEsol_born_charge_along_a_b_c_e": [4.16, 4.23, 5.39]}, "O": {"largest_shift_A": 1.17, "mean_PBEsol_born_charge_along_a_b_c_e": [-3.13, -3.04, -2.79]}}, "framework's_bonds": {"ideal": 141, "lost": 2, "new": 11}, "cations_on_the_sites_beside_each_anion_vacancy": ["La Ti Ti"], "valence_edge": {"over_the_mean_potential_at_the_oxygen_cores_eV": 122.62, "elements'_shares": {"O": 0.87, "Ti": 0.09}}, "conduction_edge": {"over_the_mean_potential_at_the_oxygen_cores_eV": 124.83, "elements'_shares": {"Ti": 0.95}}}, "changes": {"from": "anatase TiO₂, stress-free", "1000 over the mean static permittivity": {"r²SCAN+rVV10": -0.4, "PBEsol": -0.3, "LDA": 0.4, "methods_agree_on_the_sign": "too close to tell"}, "the permittivity between fields of ±1 MV/cm along the most polarisable axis": {"r²SCAN+rVV10": 4.9, "PBEsol": 3.9, "LDA": 0.6, "methods_agree_on_the_sign": "too close to tell"}, "the gap, in eV": {"r²SCAN+rVV10": -0.33, "PBEsol": -0.32, "LDA": -0.36, "HSE06": -0.39, "dielectric-dependent hybrid": -0.26, "methods_agree_on_the_sign": "yes"}}, "r²SCAN+rVV10_structure": {"cell_A": [[0.0, 7.604, 0.0], [0.0, 0.0, 9.785], [11.246, 0.0, 0.0]], "fractional_positions": {"Ti": "0.9930 0.0091 0.9935; 0.2007 0.4805 0.1667; 0.2436 0.2489 0.9959; 0.4930 0.0078 0.9933; 0.7852 0.4805 0.1667; 0.7423 0.2489 0.9959; 0.9930 0.0091 0.3398; 0.2423 0.5013 0.5016; 0.2436 0.2489 0.3374; 0.9930 0.7511 0.4957; 0.4930 0.0078 0.3401; 0.7436 0.5013 0.5016; 0.7423 0.2489 0.3374; 0.4930 0.7507 0.4948; 0.9930 0.0007 0.6667; 0.2423 0.5013 0.8318; 0.2437 0.2445 0.6667; 0.9930 0.7511 0.8376; 0.4930 0.0000 0.6667; 0.7436 0.5013 0.8318; 0.7422 0.2445 0.6667; 0.4930 0.7507 0.8385", "La": "0.2416 0.8217 0.1667; 0.7443 0.8217 0.1667", "O": "0.9930 0.2067 0.9868; 0.3408 0.6128 0.1667; 0.2239 0.4432 0.9968; 0.9930 0.9866 0.1667; 0.9930 0.5734 0.1667; 0.2433 0.0377 0.0026; 0.2404 0.2770 0.1667; 0.9930 0.8063 0.0026; 0.4930 0.2094 0.9911; 0.6451 0.6128 0.1667; 0.7620 0.4432 0.9968; 0.4930 0.9826 0.1667; 0.7427 0.0377 0.0026; 0.7455 0.2770 0.1667; 0.4930 0.8088 0.0009; 0.9930 0.2067 0.3465; 0.2431 0.7057 0.4918; 0.2239 0.4432 0.3366; 0.9930 0.9579 0.5022; 0.9930 0.5475 0.5035; 0.2433 0.0377 0.3308; 0.2483 0.2936 0.5039; 0.9930 0.8063 0.3308; 0.4930 0.2094 0.3422; 0.7428 0.7057 0.4918; 0.7620 0.4432 0.3366; 0.4930 0.9587 0.5026; 0.4930 0.5451 0.4940; 0.7427 0.0377 0.3308; 0.7376 0.2936 0.5039; 0.4930 0.8088 0.3324; 0.9930 0.2048 0.6667; 0.2431 0.7057 0.8415; 0.2450 0.4589 0.6667; 0.9930 0.9579 0.8311; 0.9930 0.5475 0.8298; 0.2425 0.0443 0.6667; 0.2483 0.2936 0.8295; 0.9930 0.7949 0.6667; 0.4930 0.2023 0.6667; 0.7428 0.7057 0.8415; 0.7409 0.4589 0.6667; 0.4930 0.9587 0.8307; 0.4930 0.5451 0.8394; 0.7434 0.0443 0.6667; 0.7376 0.2936 0.8295; 0.4930 0.7934 0.6667"}}, "notes_on_the_results": {"doubts": ["The anatase cell is partly rebuilt, since its framework has 11 bonds that the ideal phase lacks.", "In r²SCAN+rVV10, PBEsol and the LDA the cell is polar, so its permittivity may be a frozen ferroelectric's, and far from that at room temperature.", "In r²SCAN+rVV10 a vibration is so flat that the space group, and the directions of any tilts or polarisation, aren't settled."]}, "run_times": ["a search with the learned potential PET-MAD (71 atoms): 720 s on 16 vCPUs (Intel Xeon).", "a search with the learned potential PET-MAD (71 atoms): 1,278 s on 32 vCPUs (AMD EPYC).", "PBEsol relaxation in VASP, 6 runs (71 atoms): 1,002 to 1,429 s each on 32 vCPUs (AMD EPYC, Intel Xeon).", "PBEsol forces on displaced atoms in VASP, 14 runs (71 atoms): 1,978 to 4,680 s each on 32 vCPUs (AMD EPYC, Intel Xeon).", "r²SCAN+rVV10 relaxation in VASP (71 atoms): 4,462 s on 32 vCPUs (AMD EPYC).", "PBEsol permittivity and Born charges by perturbation theory in VASP, 2 runs (71 atoms): 6,362 to 10,988 s each on 32 vCPUs (AMD EPYC).", "r²SCAN+rVV10 forces on displaced atoms in VASP, 9 runs (71 atoms): 1,438 to 2,934 s each on 32 vCPUs (AMD EPYC).", "r²SCAN+rVV10 relaxation under constant forces in VASP (71 atoms): 5,294 s on 32 vCPUs (Intel Xeon).", "r²SCAN+rVV10 levels on a fine mesh in VASP (71 atoms): 2,666 s on 32 vCPUs (AMD EPYC).", "PBEsol relaxation under constant forces in VASP (71 atoms): 1,396 s on 32 vCPUs (AMD EPYC).", "PBEsol levels on a fine mesh in VASP, 2 runs (71 atoms): 1,160 to 1,567 s each on 32 vCPUs (AMD EPYC, Intel Xeon).", "LDA relaxation in VASP (71 atoms): 1,119 s on 32 vCPUs (AMD EPYC).", "LDA forces on displaced atoms in VASP, 6 runs (71 atoms): 936 to 2,582 s each on 32 vCPUs (AMD EPYC).", "LDA permittivity and Born charges by perturbation theory in VASP (71 atoms): 8,666 s on 32 vCPUs (AMD EPYC).", "LDA relaxation under constant forces in VASP (71 atoms): 992 s on 32 vCPUs (AMD EPYC).", "LDA levels on a fine mesh in VASP (71 atoms): 1,973 s on 32 vCPUs (AMD EPYC).", "HSE06 single point in VASP (71 atoms): 5,229 s on 32 vCPUs (AMD EPYC).", "dielectric-dependent hybrid single point in VASP (71 atoms): 4,585 s on 32 vCPUs (AMD EPYC)."]}